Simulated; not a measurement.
{"series": "Permittivity and gap: perovskite SrMO₃ with 2 Gd for Sr and 1 Sr vacancy in 8 formula units, in the lowest arrangement found, stress-free", "what_changes": "M", "about": "These values are gathered from the members' own records, and the series may have further members that aren't given here. A pair of members is compared in the methods that have both. The methods disagree on it if two put it in opposite orders, each by more than any stated margin, and it's otherwise too close to tell if one is within that margin. Signs are counted likewise. A percentage is null where the mean size is within the margin. Agreement between methods doesn't show that they're right.", "quantities": [{"quantity": "1000 over the mean static permittivity", "methods_and_checks": [{"for": ["Hf", "Zr"], "about": "DFT in VASP at 0 K, in small ordered cells, from structures that the learned potential PET-MAD proposed. Each functional has its own relaxations. A ferroelectric cell's permittivity is that of one frozen domain. So a dopant or strain that makes it more polar can lower it here, and yet raise it at room temperature, by bringing the Curie point nearer. No such permittivity has a check against measurements. Of the checks against measurements that bear on such cells, r²SCAN+rVV10 passed 2 and missed 1, as the members' records say. It missed the check of changes with doping and alloying. A doped cell is one arrangement in one shape of cell, either of which can decide the sign of a change."}, {"for": ["Ti"], "about": "DFT in VASP at 0 K, in small ordered cells, from structures that the learned potential PET-MAD proposed. Each functional has its own relaxations. A ferroelectric cell's permittivity is that of one frozen domain. So a dopant or strain that makes it more polar can lower it here, and yet raise it at room temperature, by bringing the Curie point nearer. No such permittivity has a check against measurements. Of the checks against measurements that bear on such cells, r²SCAN+rVV10 passed 2 and missed 3, as the members' records say. It missed the check of changes with doping and alloying. A doped cell is one arrangement in one shape of cell, either of which can decide the sign of a change. Undoped SrTiO₃ is slightly ferroelectric here in r²SCAN+rVV10 and PBEsol, but not in the LDA, so a change that undoes this can raise its permittivity. The real crystal isn't polar even when cold, because of its ions' quantum motion, which is left out here."}], "members": [{"member": "Hf", "note": "As the cell repeats, its added Gd atoms form endless rows of sites under 4 Å apart. By formal charges, its ions' shifts give a polarisation in µC/cm² of 11.2 in r²SCAN+rVV10, 12 in PBEsol and 12.2 in the LDA.", "r²SCAN+rVV10": 42.4, "PBEsol": 40.1, "LDA": 42.9}, {"member": "Ti", "note": "By formal charges, its ions' shifts give a polarisation in µC/cm² of 37.1 in r²SCAN+rVV10, 39.9 in PBEsol and 35.2 in the LDA. Its own record lists a doubt.", "r²SCAN+rVV10": 14.8, "PBEsol": 14.9, "LDA": 15.6}, {"member": "Zr", "note": "As the cell repeats, its added Gd atoms form endless rows of sites under 4 Å apart. By formal charges, its ions' shifts give a polarisation in µC/cm² of 12.3 in r²SCAN+rVV10, 13 in PBEsol and 13.2 in the LDA. Its own record lists a doubt.", "r²SCAN+rVV10": 34.9, "PBEsol": 33.2, "LDA": 37.2}], "agreement": {"margin": 0.5, "all methods": {"on_each_member's_sign": {"agree": 3, "disagree": 0}, "on_each_pair's_order": {"agree": 3, "disagree": 0}}, "PBEsol against r²SCAN+rVV10": {"on_each_member's_sign": {"agree": 3, "disagree": 0}, "on_each_pair's_order": {"agree": 3, "disagree": 0}, "mean_difference": -1.3, "mean_absolute_difference_as_percent_of_the_mean_size": 4.5, "mean_absolute_difference_in_changes_between_members_as_percent_of_their_mean_size": 8.7}, "LDA against r²SCAN+rVV10": {"on_each_member's_sign": {"agree": 3, "disagree": 0}, "on_each_pair's_order": {"agree": 3, "disagree": 0}, "mean_difference": 1.2, "mean_absolute_difference_as_percent_of_the_mean_size": 3.9, "mean_absolute_difference_in_changes_between_members_as_percent_of_their_mean_size": 6.5}}}, {"quantity": "the permittivity between fields of ±1 MV/cm along the most polarisable axis", "methods_and_checks": [{"for": ["Hf", "Zr"], "about": "DFT in VASP at 0 K, in small ordered cells, from structures that the learned potential PET-MAD proposed. Each functional has its own relaxations. For such cells it has no check against measurements. A doped cell is one arrangement in one shape of cell, either of which can decide the sign of a change."}, {"for": ["Ti"], "about": "DFT in VASP at 0 K, in small ordered cells, from structures that the learned potential PET-MAD proposed. Each functional has its own relaxations. Of the checks against measurements that bear on such cells, r²SCAN+rVV10 passed none and missed 1, as the members' records say. A doped cell is one arrangement in one shape of cell, either of which can decide the sign of a change."}], "members": [{"member": "Hf", "note": "As the cell repeats, its added Gd atoms form endless rows of sites under 4 Å apart.", "r²SCAN+rVV10": 26.2, "PBEsol": 27.5, "LDA": 25.4}, {"member": "Ti", "note": "Its own record lists a doubt.", "r²SCAN+rVV10": 86.7, "PBEsol": 85.4, "LDA": 81.1}, {"member": "Zr", "note": "As the cell repeats, its added Gd atoms form endless rows of sites under 4 Å apart. Its own record lists a doubt.", "r²SCAN+rVV10": 31.6, "PBEsol": 32.5, "LDA": 29.1}], "agreement": {"margin": 2.4, "all methods": {"on_each_member's_sign": {"agree": 3, "disagree": 0}, "on_each_pair's_order": {"agree": 3, "disagree": 0}}, "PBEsol against r²SCAN+rVV10": {"on_each_member's_sign": {"agree": 3, "disagree": 0}, "on_each_pair's_order": {"agree": 3, "disagree": 0}, "mean_difference": 0.3, "mean_absolute_difference_as_percent_of_the_mean_size": 2.4, "mean_absolute_difference_in_changes_between_members_as_percent_of_their_mean_size": 4.3}, "LDA against r²SCAN+rVV10": {"on_each_member's_sign": {"agree": 3, "disagree": 0}, "on_each_pair's_order": {"agree": 3, "disagree": 0}, "mean_difference": -2.97, "mean_absolute_difference_as_percent_of_the_mean_size": 6.2, "mean_absolute_difference_in_changes_between_members_as_percent_of_their_mean_size": 7.9}}}, {"quantity": "the gap, in eV", "methods_and_checks": ["DFT in VASP at 0 K, in small ordered cells, from structures that the learned potential PET-MAD proposed. Each functional has its own relaxations, but for the hybrids and any G₀W₀, which are on the r²SCAN+rVV10 structures. Of the checks against measurements that bear on such cells, HSE06 passed 1 and missed none, as the members' records say. A doped cell is one arrangement in one shape of cell, either of which can decide the sign of a change."], "members": [{"member": "Hf", "note": "As the cell repeats, its added Gd atoms form endless rows of sites under 4 Å apart.", "r²SCAN+rVV10": 4.83, "PBEsol": 4.24, "LDA": 4.22, "HSE06": 5.93, "dielectric-dependent hybrid": 6.45}, {"member": "Ti", "note": "Its own record lists a doubt.", "r²SCAN+rVV10": 2.31, "PBEsol": 1.92, "LDA": 1.89, "HSE06": 3.46, "dielectric-dependent hybrid": 3.48}, {"member": "Zr", "note": "As the cell repeats, its added Gd atoms form endless rows of sites under 4 Å apart. Its own record lists a doubt.", "r²SCAN+rVV10": 4.37, "PBEsol": 3.81, "LDA": 3.83, "HSE06": 5.45, "dielectric-dependent hybrid": 5.86}], "agreement": {"margin": 0.02, "all methods": {"on_each_member's_sign": {"agree": 3, "disagree": 0}, "on_each_pair's_order": {"agree": 3, "disagree": 0}}, "PBEsol against r²SCAN+rVV10": {"on_each_member's_sign": {"agree": 3, "disagree": 0}, "on_each_pair's_order": {"agree": 3, "disagree": 0}, "mean_difference": -0.513, "mean_absolute_difference_as_percent_of_the_mean_size": 13.4, "mean_absolute_difference_in_changes_between_members_as_percent_of_their_mean_size": 7.9}, "LDA against r²SCAN+rVV10": {"on_each_member's_sign": {"agree": 3, "disagree": 0}, "on_each_pair's_order": {"agree": 3, "disagree": 0}, "mean_difference": -0.523, "mean_absolute_difference_as_percent_of_the_mean_size": 13.6, "mean_absolute_difference_in_changes_between_members_as_percent_of_their_mean_size": 7.5}, "HSE06 against r²SCAN+rVV10": {"on_each_member's_sign": {"agree": 3, "disagree": 0}, "on_each_pair's_order": {"agree": 3, "disagree": 0}, "mean_difference": 1.11, "mean_absolute_difference_as_percent_of_the_mean_size": 28.9, "mean_absolute_difference_in_changes_between_members_as_percent_of_their_mean_size": 2.8}, "dielectric-dependent hybrid against r²SCAN+rVV10": {"on_each_member's_sign": {"agree": 3, "disagree": 0}, "on_each_pair's_order": {"agree": 3, "disagree": 0}, "mean_difference": 1.43, "mean_absolute_difference_as_percent_of_the_mean_size": 37.2, "mean_absolute_difference_in_changes_between_members_as_percent_of_their_mean_size": 17.9}}}]}